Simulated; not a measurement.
{"material": "Cu(111) on Sn-ended CaSnO₃(010) (orthorhombic perovskite structure)", "family": "metal films on oxides and halides", "design": {"metal": "Cu(111)", "substrate": "CaSnO3(010):Sn"}, "interface": "Cu(111) on Sn-ended CaSnO₃(010) (orthorhombic perovskite structure)", "metal_structure": "fcc", "model": "A clean film on a clean face, at 0 K. It is strained to a common cell with at least six of its atoms to a layer, and never to a smaller one or a multiple of that, even where the two lattices match, so it usually meets the face at many different sites. The work of adhesion is the work to part them, or twice the metal's surface energy if that is less. The contact angle follows from it by the Young–Dupré equation.", "method": "r²SCAN+rVV10 with PAW at 450 eV, in the DFT code. The learned potential PET-MAD searched for the face's reconstruction and the film's placing, and DFT relaxed the lowest that it found, with the ceramic's lower half held and the film's outer layers rigid. There is no dipole correction. Each material's crystal and surface energy, and an insulator's band edges, were calculated once beforehand, and aren't among this design's timed runs.", "check_against_measurements": {"summary": "The work of adhesion was compared with published wetting, mostly read at second hand (Harding 1970, Ogino 1973, Li 1992, Gladkikh 2015, and others). Nearly all is of liquid drops, whose works were divided by 0.78, the median ratio of the liquids' measured tensions to the calculated surface energies. On 46 pairs, changes were 0.73 J/m² off, against 0.84 for predicting none, but changes of substrate alone were no better than predicting none, and Fe, Co and Ni on silica came out about 1 J/m² too low. So the least change is supported only for a change of metal. A single contact angle, fitted to all pairs, does better, at 0.60. Pairs that reacted in the laboratory were left out, though some are allowed here, such as Ti on MgO. The angle was not scored, and the height and the barrier are unchecked. Three pairs that were found later, on Y₂O₃ and BaTiO₃, were missed by 0.4 to 0.6 J/m², and leave those figures nearly as they are. Only 16 of the listed crystals were compared, so the rest are unchecked, as are films of Sb, Bi and compounds.", "properties": {"work of adhesion": {"bar": "missed, with an error in a change of 0.73 J/m² where at most 0.45 was allowed, and 73% of signs right where 80% were needed", "least_change_taken_as_resolved": "0.8 J/m²"}}, "failed": {"a work of adhesion's change between two substrates": "an error in a change of 0.68 J/m², against a bar of 0.45 and 0.60 for predicting no change"}}, "known_limit": "The work to part is the strained film's, while the metal's surface energy is the unstrained one. The contact angle, the cap on the work of adhesion and any interface energy therefore mix the two, and may be biased where the strain changes the film's area by over 5%, as it does in this cell. The size of that bias wasn't calculated.", "warnings": ["This face's ending names its highest atoms, or an ionic crystal's highest cation, which needn't make up its whole outer plane."], "work_of_adhesion_J_per_m2": 1.63, "work_to_part_J_per_m2": 1.63, "work_to_part_before_sides_relax_J_per_m2": 2.09, "work_to_part_by_PET_MAD_J_per_m2": 1.28, "given_back_as_sides_relax_J_per_m2": {"film": 0.07, "ceramic": 0.38}, "contact_angle_degrees": 97, "metal_surface_energy_J_per_m2": 1.85, "ceramic_surface_energy_mean_of_both_faces_J_per_m2": 1.57, "first_layer_above_highest_ceramic_atom_angstrom": 1.71, "first_layer_to_nearest_ceramic_atom": {"Cu–Ca": {"least_angstrom": 4.26, "mean_angstrom": 4.66, "film_atoms": 21, "film_atoms_near_the_least": 11, "near_means_within_angstrom": 0.35}, "Cu–O": {"least_angstrom": 1.99, "mean_angstrom": 2.47, "film_atoms": 21, "film_atoms_near_the_least": 12, "near_means_within_angstrom": 0.35}, "Cu–Sn": {"least_angstrom": 2.57, "mean_angstrom": 2.87, "film_atoms": 21, "film_atoms_near_the_least": 14, "near_means_within_angstrom": 0.35}}, "in_the_top_angstrom_of_a_cell_of_the_bare_face": "4 O and 2 Sn", "area_angstrom2": 124.7, "film_principal_strains": [0.068, 0.0126], "angle_as_laid_between_film_shortest_in_plane_bond_and_face_shortest_repeat_degrees": 11.7, "k_mesh": [3, 2, 1], "electron_barrier_with_HSE06_edges_eV": 1.35, "ceramic_HSE06_gap_on_its_mesh_eV": 4.28, "barrier_range_over_the_middle_atoms_eV": 0.17, "barrier_definition": "The bulk's HSE06 conduction edge, lined up on the electrostatic potential at the slab's middle atoms, less the slab's r²SCAN+rVV10 Fermi level. The range is the span of those atoms' line-ups. That span is between single sites of a thin, relaxed slab, and isn't the mean's error. In 173 test designs the innermost atoms alone moved the mean by at most about 0.25 eV.", "bulk_HSE06_and_r2SCAN_edges_seconds_on_16_CPUs": 194, "crystals": ["CaSnO₃ is indexed in Pnma, with a = 5.670 Å, b = 7.870 Å, c = 5.498 Å, as DFT relaxed it. It started from the Crystallography Open Database's entry 9015404, which PET-MAD relaxed first."], "structure_relaxed_by_PET_MAD": {"cell_angstrom": [[5.498, 5.67, 0.0], [-10.995, 11.341, 0.0], [0.0, 0.0, 33.276]], "elements": ["Ca", "Ca", "Ca", "Ca", "Ca", "Ca", "Ca", "Ca", "O", "O", "O", "O", "O", "O", "O", "O", "O", "O", "O", "O", "O", "O", "O", "O", "Sn", "Sn", "Sn", "Sn", "Sn", "Sn", "Sn", "Sn", "O", "O", "O", "O", "O", "O", "O", "O", "Ca", "Ca", "Ca", "Ca", "Ca", "Ca", "Ca", "Ca", "O", "O", "O", "O", "O", "O", "O", "O", "O", "O", "O", "O", "O", "O", "O", "O", "Sn", "Sn", "Sn", "Sn", "Sn", "Sn", "Sn", "Sn", "O", "O", "O", "O", "O", "O", "O", "O", "Ca", "Ca", "Ca", "Ca", "Ca", "Ca", "Ca", "Ca", "O", "O", "O", "O", "O", "O", "O", "O", "O", "O", "O", "O", "O", "O", "O", "O", "Sn", "Sn", "Sn", "Sn", "Sn", "Sn", "Sn", "Sn", "O", "O", "O", "O", "O", "O", "O", "O", "Ca", "Ca", "Ca", "Ca", "Ca", "Ca", "Ca", "Ca", "O", "O", "O", "O", "O", "O", "O", "O", "O", "O", "O", "O", "O", "O", "O", "O", "Sn", "Sn", "Sn", "Sn", "Sn", "Sn", "Sn", "Sn", "O", "O", "O", "O", "O", "O", "O", "O", "Cu", "Cu", "Cu", "Cu", "Cu", "Cu", "Cu", "Cu", "Cu", "Cu", "Cu", "Cu", "Cu", "Cu", "Cu", "Cu", "Cu", "Cu", "Cu", "Cu", "Cu", "Cu", "Cu", "Cu", "Cu", "Cu", "Cu", "Cu", "Cu", "Cu", "Cu", "Cu", "Cu", "Cu", "Cu", "Cu", "Cu", "Cu", "Cu", "Cu", "Cu", "Cu", "Cu", "Cu", "Cu", "Cu", "Cu", "Cu", "Cu", "Cu", "Cu", "Cu", "Cu", "Cu", "Cu", "Cu", "Cu", "Cu", "Cu", "Cu", "Cu", "Cu", "Cu", "Cu", "Cu", "Cu", "Cu", "Cu", "Cu", "Cu", "Cu", "Cu", "Cu", "Cu", "Cu", "Cu", "Cu", "Cu", "Cu", "Cu", "Cu", "Cu", "Cu", "Cu"], "positions_angstrom": [[-2.626, 6.03, 5.681], [-2.626, 11.7, 5.681], [-8.124, 11.7, 5.681], [2.871, 6.03, 5.681], [-5.625, 8.865, 5.681], [-5.625, 14.535, 5.681], [-0.128, 3.195, 5.681], [-0.128, 8.865, 5.681], [-2.274, 8.276, 5.5], [-7.772, 8.276, 5.5], [-7.772, 13.946, 5.5], [-2.274, 2.606, 5.5], [-0.48, 11.111, 5.5], [-5.977, 11.111, 5.5], [5.018, 5.441, 5.5], [-0.48, 5.441, 5.5], [-3.784, 10.258, 7.066], [-9.282, 10.258, 7.066], [1.713, 4.588, 7.066], [-3.784, 4.588, 7.066], [-4.467, 7.424, 7.066], [-4.467, 13.094, 7.066], [1.03, 1.754, 7.066], [1.03, 7.424, 7.066], [-2.768, 8.521, 7.451], [-2.768, 14.191, 7.451], [2.73, 2.85, 7.451], [2.73, 8.521, 7.451], [-5.483, 5.686, 7.451], [-5.483, 11.356, 7.451], [0.014, 0.015, 7.451], [0.014, 5.686, 7.451], [-1.702, 6.779, 7.883], [-1.702, 12.45, 7.883], [-7.2, 12.45, 7.883], [3.796, 6.779, 7.883], [-1.052, 9.614, 7.883], [-6.549, 9.614, 7.883], [-6.549, 15.285, 7.883], [-1.052, 3.944, 7.883], [-2.675, 11.03, 9.44], [-8.173, 11.03, 9.44], [2.822, 5.36, 9.44], [-2.675, 5.36, 9.44], [-0.076, 8.195, 9.439], [-5.574, 8.195, 9.439], [-5.574, 13.866, 9.439], [-0.076, 2.525, 9.439], [-3.317, 8.728, 9.436], [-3.317, 14.398, 9.436], [2.181, 3.057, 9.436], [2.181, 8.728, 9.436], [-4.932, 5.892, 9.436], [-4.932, 11.563, 9.436], [-10.43, 11.563, 9.436], [0.565, 5.892, 9.436], [-1.081, 9.64, 10.986], [-6.579, 9.64, 10.986], [-6.579, 15.31, 10.986], [-1.081, 3.97, 10.986], [-1.669, 6.805, 10.986], [-1.669, 12.475, 10.986], [-7.166, 12.475, 10.986], [3.829, 6.805, 10.986], [-5.497, 5.67, 11.4], [-5.497, 11.34, 11.4], [-10.994, 11.34, 11.4], [0.001, 5.67, 11.4], [-2.751, 8.505, 11.4], [-2.751, 14.175, 11.4], [2.747, 2.834, 11.4], [2.747, 8.505, 11.4], [-4.414, 7.367, 11.836], [-4.414, 13.038, 11.836], [1.084, 1.697, 11.836], [1.084, 7.367, 11.836], [-3.832, 10.203, 11.836], [-9.33, 10.203, 11.836], [1.665, 4.532, 11.836], [-3.832, 4.532, 11.836], [-2.815, 5.974, 13.364], [-2.814, 11.646, 13.365], [-8.325, 11.641, 13.374], [2.674, 5.968, 13.368], [-5.431, 8.805, 13.365], [-5.43, 14.478, 13.366], [0.067, 3.135, 13.372], [0.071, 8.806, 13.367], [-2.19, 8.301, 13.384], [-7.694, 8.305, 13.388], [-7.689, 13.966, 13.393], [-2.191, 2.618, 13.39], [-0.554, 11.131, 13.387], [-6.06, 11.13, 13.389], [4.936, 5.459, 13.396], [-0.558, 5.462, 13.385], [-3.817, 10.233, 14.959], [-9.327, 10.227, 14.976], [1.672, 4.547, 14.959], [-3.812, 4.557, 14.959], [-4.426, 7.395, 14.964], [-4.431, 13.062, 14.962], [1.066, 1.713, 14.962], [1.074, 7.389, 14.956], [-2.749, 8.518, 15.355], [-8.255, 8.516, 15.363], [2.737, 2.842, 15.366], [-2.757, 2.838, 15.365], [-5.484, 5.675, 15.358], [-5.496, 11.348, 15.359], [-0.011, 0.01, 15.376], [0.004, 5.679, 15.356], [-1.659, 6.832, 15.769], [-1.648, 12.5, 15.76], [-7.15, 12.497, 15.795], [3.833, 6.827, 15.829], [-1.084, 9.66, 15.783], [-6.594, 9.665, 15.792], [-6.605, 15.338, 15.812], [-1.095, 3.986, 15.77], [-2.65, 11.05, 17.25], [-8.17, 11.042, 17.307], [2.801, 5.372, 17.362], [-2.648, 5.384, 17.265], [-0.083, 8.21, 17.329], [-5.572, 8.208, 17.289], [-5.598, 13.879, 17.29], [-0.11, 2.55, 17.306], [-3.346, 8.756, 17.357], [-3.356, 14.387, 17.369], [2.153, 3.018, 17.374], [2.155, 8.746, 17.38], [-4.895, 5.88, 17.371], [-4.885, 11.568, 17.374], [-10.407, 11.579, 17.388], [0.552, 5.878, 17.348], [-1.177, 9.746, 18.761], [-6.632, 9.708, 18.762], [-6.626, 15.35, 18.825], [-1.197, 4.065, 18.753], [-1.624, 6.887, 18.78], [-1.616, 12.56, 18.714], [-7.088, 12.538, 18.784], [3.899, 6.87, 18.846], [-5.55, 5.687, 19.304], [-5.509, 11.307, 19.3], [-11.014, 11.3, 19.323], [-0.038, 5.648, 19.31], [-2.734, 8.498, 19.298], [-2.716, 14.151, 19.305], [2.762, 2.803, 19.317], [2.75, 8.489, 19.33], [-4.473, 7.452, 19.756], [-4.42, 13.016, 19.941], [1.02, 1.755, 19.955], [1.005, 7.432, 19.689], [-3.784, 10.238, 19.962], [-9.269, 10.233, 19.788], [1.732, 4.603, 19.67], [-3.907, 4.564, 20.022], [-0.162, 18.803, 21.644], [-3.82, 15.164, 21.707], [-6.466, 15.577, 21.725], [-1.894, 16.904, 21.71], [-4.621, 17.524, 21.775], [-7.204, 17.976, 21.706], [-9.891, 18.553, 21.678], [-2.674, 19.334, 21.86], [-5.405, 19.879, 21.584], [-7.912, 20.334, 21.853], [-10.709, 20.971, 21.648], [-13.309, 21.444, 21.654], [-3.536, 21.76, 21.648], [-6.198, 22.292, 21.826], [-8.705, 22.706, 21.63], [-11.619, 23.321, 21.829], [-3.102, 12.621, 21.67], [-7.026, 24.69, 21.749], [-9.724, 25.022, 21.686], [-1.3, 14.424, 21.752], [0.582, 16.173, 21.749], [0.989, 17.781, 23.696], [-2.719, 14.045, 23.711], [-5.252, 14.574, 23.689], [-0.823, 15.918, 23.722], [-3.425, 16.514, 23.722], [-6.047, 17.007, 23.718], [-8.698, 17.577, 23.671], [-1.549, 18.365, 23.73], [-4.219, 18.932, 23.744], [-6.773, 19.439, 23.736], [-9.501, 19.99, 23.709], [-12.081, 20.556, 23.661], [-2.403, 20.85, 23.736], [-4.972, 21.318, 23.694], [-7.645, 21.881, 23.762], [-10.237, 22.418, 23.694], [-12.987, 22.939, 23.727], [-5.772, 23.787, 23.732], [-8.443, 24.255, 23.687], [-11.059, 24.838, 23.739], [-9.21, 26.65, 23.704], [-3.315, 11.204, 25.72], [-1.483, 13.094, 25.72], [-4.101, 13.634, 25.72], [0.35, 14.984, 25.72], [-2.268, 15.524, 25.72], [-4.886, 16.064, 25.72], [-7.504, 16.604, 25.72], [-0.436, 17.414, 25.72], [-3.054, 17.954, 25.72], [-5.671, 18.494, 25.72], [-8.289, 19.035, 25.72], [-10.907, 19.575, 25.72], [-1.221, 19.845, 25.72], [-3.839, 20.385, 25.72], [-6.457, 20.925, 25.72], [-9.075, 21.465, 25.72], [-11.693, 22.005, 25.72], [-4.624, 22.815, 25.72], [-7.242, 23.355, 25.72], [-9.86, 23.895, 25.72], [-8.028, 25.785, 25.72], [-0.087, 18.854, 27.776], [-3.752, 15.074, 27.776], [-6.37, 15.614, 27.776], [-1.919, 16.964, 27.776], [-4.537, 17.504, 27.776], [-7.155, 18.044, 27.776], [-9.773, 18.584, 27.776], [-2.704, 19.395, 27.776], [-5.322, 19.935, 27.776], [-7.94, 20.475, 27.776], [-10.558, 21.015, 27.776], [-13.176, 21.555, 27.776], [-3.49, 21.825, 27.776], [-6.108, 22.365, 27.776], [-8.726, 22.905, 27.776], [-11.344, 23.445, 27.776], [-2.966, 12.644, 27.776], [-6.893, 24.795, 27.776], [-9.511, 25.335, 27.776], [-1.134, 14.534, 27.776], [0.699, 16.424, 27.776]]}, "structure_relaxed_by_DFT": {"cell_angstrom": [[5.498, 5.67, 0.0], [-10.995, 11.341, 0.0], [0.0, 0.0, 33.276]], "elements": ["Ca", "Ca", "Ca", "Ca", "Ca", "Ca", "Ca", "Ca", "O", "O", "O", "O", "O", "O", "O", "O", "O", "O", "O", "O", "O", "O", "O", "O", "Sn", "Sn", "Sn", "Sn", "Sn", "Sn", "Sn", "Sn", "O", "O", "O", "O", "O", "O", "O", "O", "Ca", "Ca", "Ca", "Ca", "Ca", "Ca", "Ca", "Ca", "O", "O", "O", "O", "O", "O", "O", "O", "O", "O", "O", "O", "O", "O", "O", "O", "Sn", "Sn", "Sn", "Sn", "Sn", "Sn", "Sn", "Sn", "O", "O", "O", "O", "O", "O", "O", "O", "Ca", "Ca", "Ca", "Ca", "Ca", "Ca", "Ca", "Ca", "O", "O", "O", "O", "O", "O", "O", "O", "O", "O", "O", "O", "O", "O", "O", "O", "Sn", "Sn", "Sn", "Sn", "Sn", "Sn", "Sn", "Sn", "O", "O", "O", "O", "O", "O", "O", "O", "Ca", "Ca", "Ca", "Ca", "Ca", "Ca", "Ca", "Ca", "O", "O", "O", "O", "O", "O", "O", "O", "O", "O", "O", "O", "O", "O", "O", "O", "Sn", "Sn", "Sn", "Sn", "Sn", "Sn", "Sn", "Sn", "O", "O", "O", "O", "O", "O", "O", "O", "Cu", "Cu", "Cu", "Cu", "Cu", "Cu", "Cu", "Cu", "Cu", "Cu", "Cu", "Cu", "Cu", "Cu", "Cu", "Cu", "Cu", "Cu", "Cu", "Cu", "Cu", "Cu", "Cu", "Cu", "Cu", "Cu", "Cu", "Cu", "Cu", "Cu", "Cu", "Cu", "Cu", "Cu", "Cu", "Cu", "Cu", "Cu", "Cu", "Cu", "Cu", "Cu", "Cu", "Cu", "Cu", "Cu", "Cu", "Cu", "Cu", "Cu", "Cu", "Cu", "Cu", "Cu", "Cu", "Cu", "Cu", "Cu", "Cu", "Cu", "Cu", "Cu", "Cu", "Cu", "Cu", "Cu", "Cu", "Cu", "Cu", "Cu", "Cu", "Cu", "Cu", "Cu", "Cu", "Cu", "Cu", "Cu", "Cu", "Cu", "Cu", "Cu", "Cu", "Cu"], "positions_angstrom": [[-2.626, 6.03, 5.681], [-2.626, 11.7, 5.681], [-8.124, 11.7, 5.681], [2.871, 6.03, 5.681], [-5.625, 8.865, 5.681], [-5.625, 14.535, 5.681], [-0.128, 3.195, 5.681], [-0.128, 8.865, 5.681], [-2.274, 8.276, 5.5], [-7.772, 8.276, 5.5], [-7.772, 13.946, 5.5], [-2.274, 2.606, 5.5], [-0.48, 11.111, 5.5], [-5.977, 11.111, 5.5], [5.018, 5.441, 5.5], [-0.48, 5.441, 5.5], [-3.784, 10.258, 7.066], [-9.282, 10.258, 7.066], [1.713, 4.588, 7.066], [-3.784, 4.588, 7.066], [-4.467, 7.424, 7.066], [-4.467, 13.094, 7.066], [1.03, 1.754, 7.066], [1.03, 7.424, 7.066], [-2.768, 8.521, 7.451], [-2.768, 14.191, 7.451], [2.73, 2.85, 7.451], [2.73, 8.521, 7.451], [-5.483, 5.686, 7.451], [-5.483, 11.356, 7.451], [0.014, 0.015, 7.451], [0.014, 5.686, 7.451], [-1.702, 6.779, 7.883], [-1.702, 12.45, 7.883], [-7.2, 12.45, 7.883], [3.796, 6.779, 7.883], [-1.052, 9.614, 7.883], [-6.549, 9.614, 7.883], [-6.549, 15.285, 7.883], [-1.052, 3.944, 7.883], [-2.675, 11.03, 9.44], [-8.173, 11.03, 9.44], [2.822, 5.36, 9.44], [-2.675, 5.36, 9.44], [-0.076, 8.195, 9.439], [-5.574, 8.195, 9.439], [-5.574, 13.866, 9.439], [-0.076, 2.525, 9.439], [-3.317, 8.728, 9.436], [-3.317, 14.398, 9.436], [2.181, 3.057, 9.436], [2.181, 8.728, 9.436], [-4.932, 5.892, 9.436], [-4.932, 11.563, 9.436], [-10.43, 11.563, 9.436], [0.565, 5.892, 9.436], [-1.081, 9.64, 10.986], [-6.579, 9.64, 10.986], [-6.579, 15.31, 10.986], [-1.081, 3.97, 10.986], [-1.669, 6.805, 10.986], [-1.669, 12.475, 10.986], [-7.166, 12.475, 10.986], [3.829, 6.805, 10.986], [-5.497, 5.67, 11.4], [-5.497, 11.34, 11.4], [-10.994, 11.34, 11.4], [0.001, 5.67, 11.4], [-2.751, 8.505, 11.4], [-2.751, 14.175, 11.4], [2.747, 2.834, 11.4], [2.747, 8.505, 11.4], [-4.414, 7.367, 11.836], [-4.414, 13.038, 11.836], [1.084, 1.697, 11.836], [1.084, 7.367, 11.836], [-3.832, 10.203, 11.836], [-9.33, 10.203, 11.836], [1.665, 4.532, 11.836], [-3.832, 4.532, 11.836], [-2.822, 5.98, 13.365], [-2.819, 11.648, 13.366], [-8.327, 11.644, 13.374], [2.675, 5.973, 13.368], [-5.434, 8.808, 13.364], [-5.434, 14.481, 13.367], [0.063, 3.138, 13.367], [0.066, 8.813, 13.364], [-2.193, 8.296, 13.374], [-7.694, 8.296, 13.379], [-7.69, 13.956, 13.38], [-2.191, 2.614, 13.378], [-0.561, 11.129, 13.375], [-6.066, 11.122, 13.376], [4.932, 5.453, 13.381], [-0.568, 5.455, 13.37], [-3.83, 10.219, 14.931], [-9.336, 10.213, 14.948], [1.661, 4.534, 14.926], [-3.826, 4.546, 14.929], [-4.429, 7.383, 14.939], [-4.432, 13.046, 14.937], [1.064, 1.697, 14.928], [1.071, 7.378, 14.921], [-2.758, 8.512, 15.344], [-8.261, 8.506, 15.35], [2.728, 2.831, 15.349], [-2.765, 2.833, 15.348], [-5.492, 5.67, 15.346], [-5.503, 11.338, 15.346], [-0.015, 0.002, 15.359], [-0.004, 5.673, 15.334], [-1.675, 6.814, 15.737], [-1.663, 12.483, 15.739], [-7.166, 12.478, 15.76], [3.817, 6.808, 15.78], [-1.088, 9.646, 15.75], [-6.596, 9.648, 15.765], [-6.604, 15.318, 15.766], [-1.097, 3.972, 15.741], [-2.662, 11.043, 17.253], [-8.185, 11.032, 17.293], [2.792, 5.352, 17.328], [-2.658, 5.37, 17.256], [-0.088, 8.201, 17.308], [-5.582, 8.198, 17.286], [-5.611, 13.866, 17.272], [-0.119, 2.538, 17.294], [-3.357, 8.75, 17.328], [-3.37, 14.379, 17.335], [2.134, 3.011, 17.335], [2.144, 8.746, 17.338], [-4.9, 5.879, 17.34], [-4.899, 11.558, 17.342], [-10.418, 11.571, 17.352], [0.554, 5.882, 17.302], [-1.181, 9.738, 18.698], [-6.652, 9.703, 18.721], [-6.655, 15.35, 18.735], [-1.198, 4.06, 18.711], [-1.628, 6.88, 18.719], [-1.62, 12.558, 18.68], [-7.106, 12.536, 18.722], [3.879, 6.869, 18.749], [-5.559, 5.67, 19.277], [-5.539, 11.304, 19.268], [-11.058, 11.29, 19.288], [-0.042, 5.646, 19.264], [-2.728, 8.488, 19.268], [-2.73, 14.145, 19.273], [2.749, 2.799, 19.29], [2.748, 8.476, 19.294], [-4.464, 7.434, 19.725], [-4.431, 13.005, 19.882], [0.974, 1.762, 19.898], [0.989, 7.435, 19.644], [-3.796, 10.233, 19.888], [-9.308, 10.225, 19.738], [1.72, 4.613, 19.621], [-3.888, 4.555, 19.95], [-0.13, 18.831, 21.588], [-3.791, 15.157, 21.651], [-6.442, 15.607, 21.668], [-1.86, 16.93, 21.662], [-4.534, 17.546, 21.697], [-7.175, 17.986, 21.627], [-9.918, 18.553, 21.624], [-2.624, 19.348, 21.818], [-5.377, 19.889, 21.532], [-7.901, 20.331, 21.808], [-10.717, 20.968, 21.599], [-13.311, 21.45, 21.594], [-3.521, 21.755, 21.591], [-6.214, 22.283, 21.78], [-8.73, 22.698, 21.569], [-11.603, 23.33, 21.781], [-3.079, 12.616, 21.626], [-7.021, 24.689, 21.668], [-9.71, 25.045, 21.638], [-1.285, 14.438, 21.689], [0.611, 16.206, 21.694], [1.003, 17.79, 23.627], [-2.708, 14.062, 23.642], [-5.24, 14.588, 23.626], [-0.812, 15.916, 23.659], [-3.403, 16.531, 23.652], [-6.015, 17.028, 23.637], [-8.679, 17.595, 23.594], [-1.525, 18.368, 23.675], [-4.196, 18.951, 23.666], [-6.749, 19.445, 23.67], [-9.498, 19.999, 23.64], [-12.084, 20.547, 23.603], [-2.383, 20.871, 23.673], [-4.957, 21.332, 23.627], [-7.651, 21.884, 23.698], [-10.23, 22.422, 23.628], [-12.978, 22.934, 23.668], [-5.771, 23.789, 23.662], [-8.435, 24.256, 23.619], [-11.055, 24.838, 23.674], [-9.204, 26.651, 23.63], [-3.299, 11.201, 25.639], [-1.466, 13.091, 25.639], [-4.084, 13.631, 25.639], [0.366, 14.981, 25.639], [-2.252, 15.521, 25.639], [-4.869, 16.061, 25.639], [-7.487, 16.601, 25.639], [-0.419, 17.412, 25.639], [-3.037, 17.952, 25.639], [-5.655, 18.492, 25.639], [-8.273, 19.032, 25.639], [-10.89, 19.572, 25.639], [-1.204, 19.842, 25.639], [-3.822, 20.382, 25.639], [-6.44, 20.922, 25.639], [-9.058, 21.462, 25.639], [-11.676, 22.002, 25.639], [-4.608, 22.812, 25.639], [-7.226, 23.352, 25.639], [-9.843, 23.892, 25.639], [-8.011, 25.782, 25.639], [-0.07, 18.852, 27.695], [-3.735, 15.071, 27.695], [-6.353, 15.611, 27.695], [-1.902, 16.961, 27.695], [-4.52, 17.502, 27.695], [-7.138, 18.042, 27.695], [-9.756, 18.582, 27.695], [-2.688, 19.392, 27.695], [-5.306, 19.932, 27.695], [-7.924, 20.472, 27.695], [-10.541, 21.012, 27.695], [-13.159, 21.552, 27.695], [-3.473, 21.822, 27.695], [-6.091, 22.362, 27.695], [-8.709, 22.902, 27.695], [-11.327, 23.442, 27.695], [-2.95, 12.641, 27.695], [-6.876, 24.792, 27.695], [-9.494, 25.332, 27.695], [-1.117, 14.531, 27.695], [0.716, 16.421, 27.695]]}, "notes_on_the_results": {"warnings": ["The ceramic's top, from which the height is taken, is at its highest O, and 0.28 Å above the bare face's. Of the atoms in its outer 1 Å, 4 of 16 O have risen by 0.21 to 0.28 Å and 8 of 16 O have sunk by 0.17 to 0.24 Å. The rest have kept their heights within 0.1 Å."]}, "run_times": ["search of a film's placings with PET-MAD (244 atoms): 177 s on 16 vCPUs (AMD EPYC).", "r²SCAN+rVV10 relaxation of a slab (244 atoms): 1,333 s on 60 vCPUs (Intel Xeon).", "r²SCAN+rVV10 relaxation of a slab, 4 runs (84 to 160 atoms): 146 to 1,053 s each on 16 vCPUs (AMD EPYC, Intel Xeon).", "r²SCAN+rVV10 levels of a slab (244 atoms): 247 s on 60 vCPUs (Intel Xeon)."]}